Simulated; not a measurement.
{"material": "amorphous Al₅₆Zr₂₆Hf₁₈ oxynitride with 50% N", "nominal_atomic_percent": {"Al": 23.57, "Hf": 7.58, "N": 28.96, "O": 28.96, "Zr": 10.94}, "how_its_cells_were_made": "The learned potential PET-MAD-S 1.6 cooled 6 melts of about 101 atoms (starting temperature 3600 to 4300 K) at 79 to 95 K/ps, with its pressure corrected to DFT's, to 45% of their starting temperature, and then to 300 K in a few ps. VASP, in r²SCAN+rVV10 without spin, then relaxed each glass's atoms and volume at 0 K. Springs kept the hot anions from pairing. So fast a quench leaves more disorder than a real glass has, and the composition may really crystallise or unmix.", "cell": "Number 3 of 6. One cell's values scatter about the glass's.", "atoms_in_the_cell": {"Al": 24, "Hf": 8, "N": 30, "O": 29, "Zr": 11}, "structure": {"method": "A learned potential's quench, last relaxed in r²SCAN+rVV10 by our DFT code.", "cubic_cell_side_angstrom": 10.687, "positions_angstrom": {"Al": [[4.97, 5.31, 2.19], [8.88, 4.32, 1.72], [5.43, 6.03, 8.52], [7.18, 8.23, 9.02], [7.25, 9.52, 2.36], [3.65, 4.86, 10.3], [2.14, 10.44, 4.26], [7.58, 6.7, 3.05], [9.75, 8.68, 8.02], [10.16, 7.3, 1.05], [5.97, 10.56, 0.36], [4.58, 3.1, 4.16], [3.52, 4.08, 7.2], [8.83, 0.85, 7.41], [2.15, 4.0, 5.17], [3.94, 2.44, 1.14], [8.54, 1.52, 1.4], [4.97, 9.53, 3.6], [1.74, 3.03, 9.65], [9.22, 10.17, 0.04], [6.97, 4.17, 4.33], [6.28, 3.3, 10.62], [0.42, 4.92, 0.3], [9.49, 2.49, 9.98]], "Hf": [[4.21, 1.66, 9.02], [8.09, 1.25, 4.68], [0.4, 2.17, 2.87], [10.59, 5.22, 3.75], [7.36, 9.16, 5.59], [8.19, 5.48, 9.64], [4.96, 7.68, 0.6], [2.06, 7.78, 9.51]], "N": [[7.11, 7.18, 4.79], [2.03, 5.7, 4.33], [3.94, 6.61, 9.61], [6.43, 4.44, 9.11], [5.39, 1.59, 0.04], [3.72, 0.19, 7.63], [5.42, 9.37, 1.73], [9.1, 2.37, 6.27], [5.26, 4.84, 3.91], [7.72, 10.63, 1.0], [10.21, 5.81, 5.71], [7.26, 0.32, 6.59], [1.14, 0.11, 2.67], [1.78, 4.8, 6.88], [8.81, 4.67, 7.84], [3.45, 3.54, 8.93], [6.68, 10.23, 3.94], [6.33, 2.4, 4.64], [10.16, 1.07, 0.31], [3.58, 3.01, 5.68], [2.59, 1.6, 0.02], [1.46, 8.66, 4.44], [4.86, 4.1, 0.85], [8.35, 5.0, 3.35], [9.15, 1.89, 3.06], [8.07, 3.14, 0.54], [6.21, 7.51, 7.52], [0.05, 4.01, 1.96], [9.24, 5.81, 0.67], [10.68, 3.8, 9.53]], "O": [[1.19, 2.11, 8.07], [3.86, 0.04, 4.25], [3.68, 6.47, 1.73], [10.17, 10.41, 7.58], [0.49, 7.63, 8.02], [5.52, 2.2, 7.59], [0.64, 3.35, 4.52], [9.17, 10.06, 4.54], [4.28, 7.85, 4.05], [6.21, 6.57, 1.94], [6.64, 6.97, 10.14], [5.25, 9.4, 5.96], [5.72, 9.36, 9.64], [8.98, 8.34, 6.48], [6.99, 4.82, 5.98], [8.46, 8.17, 2.48], [8.65, 7.13, 8.58], [2.87, 8.81, 0.45], [2.89, 7.94, 7.41], [10.34, 9.07, 0.91], [0.87, 6.72, 0.03], [3.58, 2.53, 2.83], [1.41, 0.64, 5.55], [2.11, 4.38, 0.24], [0.24, 7.06, 2.68], [1.41, 9.76, 9.29], [8.37, 1.86, 8.79], [4.59, 5.47, 7.01], [8.58, 9.39, 9.29]], "Zr": [[5.3, 6.47, 5.32], [1.53, 10.61, 0.51], [7.3, 3.27, 7.35], [10.46, 9.22, 3.32], [8.41, 6.33, 6.53], [1.5, 0.29, 7.44], [10.52, 3.78, 7.2], [2.43, 7.24, 3.2], [1.34, 6.73, 6.3], [4.56, 8.93, 7.76], [5.16, 0.87, 5.99]]}}, "density": {"method": "The volume that VASP's r²SCAN+rVV10 gave after the learned potential's quench.", "known_error": "It was 4% from the measured density (root mean square) in 45 oxide glasses and dense films.", "g_per_cm3": 5.39}, "thermal_conductivity": {"method": "Calculated by the harmonic theory of Allen and Feldman, in r²SCAN+rVV10 without spin, by our plane-wave PAW DFT code. That relaxed the cell's atoms again at its volume, to 0.003 eV/Å, and found its force constants by perturbation theory, at 500 eV and Γ. They were interpolated to 4×4×4 wavevectors, with the long-ranged forces of the Born charges. A mode's diffusivity sums its couplings to the others by the heat flux, and we gave that sum's delta function a Gaussian's standard deviation of 1.3 meV, which is four spacings of the lower half of the modes. The modes have Bose–Einstein statistics, and the structure is frozen at every temperature. Anharmonicity, the long free paths of sound waves, any electrons' heat and a film's interfaces are left out.", "known_error": "It usually reads low, and it failed its check on films. For about 55 bulk oxide glasses at room temperature, it gave a median 0.8 of the measured value, and 0.65 to 1.1 for eight in ten. About a quarter of those were measured as diffusivities, which we multiplied by our own heat capacities. For 19 oxide and nitride films the median was 0.8 too, but that range was 0.5 to 1.6, and it predicted the changes between one laboratory's films no better than assuming none. In–Zn and In–Ga–Zn oxides read 0.45 to 0.75, and no oxide of Hf or Zr could be checked. Other temperatures are nearly unchecked, and the cold values can be much lower still, as Si₃N₄'s was at 100 K.", "at_300_k_w_per_m_k": 0.914, "along_x_y_and_z_at_300_k_w_per_m_k": [0.902, 0.968, 0.872], "by_temperature_w_per_m_k": {"100 K": 0.376, "150 K": 0.564, "200 K": 0.714, "250 K": 0.829, "300 K": 0.914, "400 K": 1.02, "500 K": 1.09, "600 K": 1.13}}, "dielectric_response": {"method": "Perturbation theory in r²SCAN+rVV10 by our DFT code, on a shifted 2×2×2 mesh, with the ions' part from the harmonic modes at Γ. One soft mode can dominate that part in a cell.", "known_error": "These weren't themselves checked against measurements. In 356 oxide cells both constants were a median 2% above those of a method in VASP, whose static constant erred by about 25% against measured oxides. That one was 1.6 to 1.8 times too high for five of nine films with much La or Zr, and only 0.4 to 0.6 of the four highest measured constants, those of Nb₂O₅, SrTa₂O₆, LaLuO₃ and a bismuth borate.", "electronic_dielectric_constant": 4.92, "static_dielectric_constant": 17.8, "mean_born_charges_e": {"Al": 2.78, "Hf": 4.64, "N": -2.88, "O": -2.4, "Zr": 4.73}}, "run_times": ["r²SCAN+rVV10 relaxation, perturbation theory with a field and Allen–Feldman sums in our DFT code (102 atoms): 509 s on 16 vCPUs (AMD EPYC)."]}